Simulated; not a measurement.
{"material": "amorphous Si₇₁P₂₉ oxide", "nominal_atomic_percent": {"O": 68.2, "P": 9.22, "Si": 22.58}, "how_its_cells_were_made": "The learned potential PET-MAD-S 1.6 cooled 6 melts of about 101 atoms (starting temperature 4200 to 4500 K) at 92 to 99 K/ps, with its pressure corrected to DFT's, to 45% of their starting temperature, and then to 300 K in a few ps. VASP, in r²SCAN+rVV10 without spin, then relaxed each glass's atoms and volume at 0 K. Springs kept the hot anions from pairing. So fast a quench leaves more disorder than a real glass has, and the composition may really crystallise or unmix.", "cell": "Number 5 of 6. One cell's values scatter about the glass's.", "atoms_in_the_cell": {"O": 66, "P": 8, "Si": 23}, "structure": {"method": "A learned potential's quench, last relaxed in r²SCAN+rVV10 by our DFT code.", "cubic_cell_side_angstrom": 11.281, "positions_angstrom": {"O": [[11.06, 1.25, 4.71], [2.65, 9.87, 10.63], [10.53, 8.78, 3.98], [5.15, 5.78, 9.85], [0.69, 7.61, 10.88], [10.38, 4.22, 7.59], [10.2, 4.63, 10.17], [6.61, 2.86, 4.8], [3.53, 8.37, 2.11], [3.83, 10.31, 3.86], [4.61, 4.33, 0.61], [6.53, 8.06, 4.21], [7.75, 4.22, 7.57], [6.34, 5.64, 2.15], [0.77, 5.9, 8.87], [1.01, 9.88, 8.74], [10.16, 11.04, 2.8], [3.59, 5.83, 2.43], [9.79, 1.49, 9.6], [4.23, 3.39, 5.39], [3.63, 10.9, 1.29], [1.81, 11.0, 6.53], [8.73, 8.12, 5.69], [5.24, 4.84, 7.28], [4.98, 3.61, 3.01], [6.81, 7.51, 10.77], [6.36, 10.65, 4.54], [2.72, 5.86, 10.67], [8.2, 9.45, 2.82], [10.89, 0.52, 7.66], [10.7, 1.64, 0.76], [2.52, 7.94, 9.05], [8.61, 10.87, 8.32], [1.38, 3.23, 0.66], [10.26, 8.56, 1.41], [5.95, 0.62, 10.63], [2.91, 6.23, 6.64], [2.94, 1.47, 8.16], [3.62, 3.56, 9.62], [1.53, 0.89, 1.86], [8.54, 3.05, 0.06], [8.45, 6.43, 3.57], [6.9, 6.59, 8.37], [8.86, 5.49, 1.1], [9.06, 3.59, 5.38], [6.46, 1.28, 1.87], [8.66, 1.45, 3.84], [8.3, 0.52, 0.33], [4.45, 5.84, 5.04], [5.76, 9.67, 2.18], [1.24, 7.18, 2.09], [4.42, 0.19, 6.27], [4.74, 1.41, 4.03], [1.17, 9.73, 1.27], [10.97, 9.32, 6.57], [8.92, 1.93, 7.36], [1.52, 0.81, 10.87], [2.77, 3.9, 7.17], [1.04, 3.25, 9.02], [7.51, 5.1, 10.21], [7.15, 6.03, 5.81], [3.47, 10.14, 8.31], [2.52, 7.29, 4.36], [8.12, 3.87, 2.93], [4.23, 8.34, 5.92], [9.29, 10.73, 5.14]], "P": [[6.77, 0.82, 0.53], [5.13, 2.84, 4.32], [9.92, 0.54, 4.15], [9.45, 0.77, 8.24], [3.59, 7.08, 5.51], [1.01, 1.82, 0.74], [2.43, 9.47, 9.22], [6.6, 6.36, 9.89]], "Si": [[0.49, 10.51, 7.3], [2.58, 3.03, 8.49], [11.26, 4.48, 8.93], [9.07, 3.52, 6.99], [1.66, 6.77, 9.89], [4.15, 9.83, 2.34], [3.19, 0.15, 7.29], [9.88, 9.2, 5.4], [9.37, 1.69, 11.15], [3.98, 4.85, 10.5], [7.71, 7.16, 4.83], [8.83, 4.62, 11.02], [9.8, 9.43, 2.68], [8.16, 2.94, 4.22], [4.88, 4.94, 2.07], [2.11, 10.94, 0.7], [2.71, 7.14, 2.74], [6.73, 9.48, 3.45], [3.88, 4.8, 6.36], [0.55, 8.26, 1.08], [4.84, 11.19, 4.74], [7.93, 5.41, 2.43], [6.72, 5.42, 7.23]]}}, "density": {"method": "The volume that VASP's r²SCAN+rVV10 gave after the learned potential's quench.", "known_error": "It was 4% from the measured density (root mean square) in 45 oxide glasses and dense films.", "g_per_cm3": 2.26}, "thermal_conductivity": {"method": "Calculated by the harmonic theory of Allen and Feldman, in r²SCAN+rVV10 without spin, by our plane-wave PAW DFT code. That relaxed the cell's atoms again at its volume, to 0.003 eV/Å, and found its force constants by perturbation theory, at 500 eV and Γ. They were interpolated to 4×4×4 wavevectors, with the long-ranged forces of the Born charges. A mode's diffusivity sums its couplings to the others by the heat flux, and we gave that sum's delta function a Gaussian's standard deviation of 1.6 meV, which is four spacings of the lower half of the modes. The modes have Bose–Einstein statistics, and the structure is frozen at every temperature. Anharmonicity, the long free paths of sound waves, any electrons' heat and a film's interfaces are left out.", "known_error": "It usually reads low, and it failed its check on films. For about 55 bulk oxide glasses at room temperature, it gave a median 0.8 of the measured value, and 0.65 to 1.1 for eight in ten. About a quarter of those were measured as diffusivities, which we multiplied by our own heat capacities. For 19 oxide and nitride films the median was 0.8 too, but that range was 0.5 to 1.6, and it predicted the changes between one laboratory's films no better than assuming none. In–Zn and In–Ga–Zn oxides read 0.45 to 0.75, and no oxide of Hf or Zr could be checked. Other temperatures are nearly unchecked, and the cold values can be much lower still, as Si₃N₄'s was at 100 K.", "at_300_k_w_per_m_k": 0.723, "along_x_y_and_z_at_300_k_w_per_m_k": [0.689, 0.756, 0.723], "by_temperature_w_per_m_k": {"100 K": 0.348, "150 K": 0.489, "200 K": 0.591, "250 K": 0.666, "300 K": 0.723, "400 K": 0.802, "500 K": 0.853, "600 K": 0.886}}, "dielectric_response": {"method": "Perturbation theory in r²SCAN+rVV10 by our DFT code, on a shifted 2×2×2 mesh, with the ions' part from the harmonic modes at Γ. One soft mode can dominate that part in a cell.", "known_error": "These weren't themselves checked against measurements. In 356 oxide cells both constants were a median 2% above those of a method in VASP, whose static constant erred by about 25% against measured oxides. That one was 1.6 to 1.8 times too high for five of nine films with much La or Zr, and only 0.4 to 0.6 of the four highest measured constants, those of Nb₂O₅, SrTa₂O₆, LaLuO₃ and a bismuth borate.", "electronic_dielectric_constant": 2.16, "static_dielectric_constant": 3.95, "mean_born_charges_e": {"O": -1.53, "P": 3.18, "Si": 3.28}}, "run_times": ["r²SCAN+rVV10 relaxation, perturbation theory with a field and Allen–Feldman sums in our DFT code (97 atoms): 372 s on 16 vCPUs (AMD EPYC)."]}